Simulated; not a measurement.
{"material": "amorphous La₅₀Hf₂₈Nb₂₂ oxide", "nominal_atomic_percent": {"Hf": 9.79, "La": 17.48, "Nb": 7.69, "O": 65.03}, "how_its_cells_were_made": "The learned potential PET-MAD-S 1.6 cooled 6 melts of about 102 atoms (starting temperature 4000 to 4500 K) at 88 to 300 K/ps, with its pressure corrected to DFT's, to 45% of their starting temperature, and then to 300 K in a few ps. VASP, in r²SCAN+rVV10 without spin, then relaxed each glass's atoms and volume at 0 K. Springs kept the hot anions from pairing. So fast a quench leaves more disorder than a real glass has, and the composition may really crystallise or unmix.", "cell": "Number 2 of 6. One cell's values scatter about the glass's.", "atoms_in_the_cell": {"Hf": 10, "La": 18, "Nb": 8, "O": 67}, "structure": {"method": "A learned potential's quench, last relaxed in r²SCAN+rVV10 by our DFT code.", "cubic_cell_side_angstrom": 11.49, "positions_angstrom": {"Hf": [[6.49, 6.74, 8.97], [1.68, 0.56, 2.72], [4.05, 2.11, 4.12], [11.09, 8.96, 7.83], [10.72, 9.6, 4.14], [1.65, 3.09, 5.83], [5.32, 1.79, 7.03], [5.61, 9.78, 7.99], [8.39, 5.71, 2.38], [6.62, 4.65, 11.33]], "La": [[8.21, 3.78, 7.79], [3.83, 4.1, 8.61], [4.72, 10.1, 3.96], [11.22, 5.87, 6.33], [4.15, 6.44, 1.97], [7.6, 9.31, 1.62], [6.26, 4.82, 4.97], [2.59, 0.39, 9.66], [9.78, 6.16, 10.76], [7.94, 7.79, 5.84], [6.88, 1.89, 2.5], [7.7, 0.02, 5.49], [0.86, 3.93, 1.92], [2.09, 10.78, 6.37], [7.04, 1.1, 10.1], [11.29, 9.6, 0.24], [2.79, 7.58, 9.42], [10.65, 0.94, 8.0]], "Nb": [[0.01, 7.05, 2.43], [0.58, 4.04, 9.49], [3.88, 2.56, 0.77], [9.64, 3.1, 4.6], [10.0, 0.77, 2.17], [3.17, 6.89, 5.71], [3.65, 9.67, 0.61], [8.45, 9.31, 9.57]], "O": [[5.19, 5.52, 10.11], [3.68, 2.44, 10.44], [9.6, 10.38, 2.41], [10.71, 2.5, 2.82], [7.74, 5.17, 9.68], [5.06, 8.95, 1.88], [2.95, 8.73, 5.32], [2.95, 0.2, 4.32], [11.43, 3.76, 4.97], [9.07, 7.46, 1.63], [0.72, 2.17, 9.44], [3.82, 3.19, 5.85], [7.32, 8.44, 8.04], [2.1, 5.17, 9.79], [8.88, 10.19, 11.19], [10.47, 5.39, 2.56], [0.1, 11.48, 3.75], [2.08, 9.74, 10.88], [9.33, 10.32, 8.12], [0.34, 8.97, 2.47], [1.14, 7.7, 7.66], [11.44, 9.86, 6.01], [9.47, 2.03, 6.16], [6.79, 2.86, 6.08], [6.76, 10.3, 9.7], [4.45, 11.05, 11.18], [8.6, 1.18, 1.02], [0.03, 7.24, 0.52], [10.33, 8.45, 9.74], [8.81, 1.9, 9.1], [10.79, 7.52, 4.28], [0.98, 1.4, 6.44], [7.42, 6.6, 3.9], [5.99, 2.79, 0.36], [8.48, 4.66, 0.62], [6.02, 9.54, 5.97], [9.12, 4.67, 5.68], [4.47, 6.5, 4.43], [3.4, 4.27, 1.22], [2.11, 1.88, 1.1], [3.78, 6.32, 7.38], [3.52, 1.58, 7.87], [9.86, 7.55, 7.1], [6.36, 0.24, 7.66], [5.25, 3.49, 3.36], [1.86, 5.68, 5.29], [3.49, 7.75, 0.21], [10.56, 4.85, 8.67], [11.43, 4.32, 11.23], [6.0, 2.84, 8.67], [4.99, 8.12, 9.07], [0.68, 10.67, 8.54], [6.35, 5.8, 1.44], [1.42, 4.08, 7.53], [8.86, 9.67, 4.86], [4.44, 1.3, 2.2], [1.66, 6.21, 2.54], [5.36, 0.87, 5.09], [2.7, 10.42, 2.05], [6.74, 5.86, 7.18], [8.81, 1.3, 3.81], [7.77, 7.67, 10.42], [3.66, 10.25, 8.08], [8.15, 3.84, 3.44], [0.07, 0.36, 1.16], [2.09, 2.52, 3.71], [6.76, 10.93, 3.15]]}}, "density": {"method": "The volume that VASP's r²SCAN+rVV10 gave after the learned potential's quench.", "known_error": "It was 4% from the measured density (root mean square) in 45 oxide glasses and dense films.", "g_per_cm3": 6.68}, "thermal_conductivity": {"method": "Calculated by the harmonic theory of Allen and Feldman, in r²SCAN+rVV10 without spin, by our plane-wave PAW DFT code. That relaxed the cell's atoms again at its volume, to 0.003 eV/Å, and found its force constants by perturbation theory, at 500 eV and Γ. They were interpolated to 4×4×4 wavevectors, with the long-ranged forces of the Born charges. A mode's diffusivity sums its couplings to the others by the heat flux, and we gave that sum's delta function a Gaussian's standard deviation of 0.93 meV, which is four spacings of the lower half of the modes. The modes have Bose–Einstein statistics, and the structure is frozen at every temperature. Anharmonicity, the long free paths of sound waves, any electrons' heat and a film's interfaces are left out.", "known_error": "It usually reads low, and it failed its check on films. For about 55 bulk oxide glasses at room temperature, it gave a median 0.8 of the measured value, and 0.65 to 1.1 for eight in ten. About a quarter of those were measured as diffusivities, which we multiplied by our own heat capacities. For 19 oxide and nitride films the median was 0.8 too, but that range was 0.5 to 1.6, and it predicted the changes between one laboratory's films no better than assuming none. In–Zn and In–Ga–Zn oxides read 0.45 to 0.75, and no oxide of Hf or Zr could be checked. Other temperatures are nearly unchecked, and the cold values can be much lower still, as Si₃N₄'s was at 100 K.", "at_300_k_w_per_m_k": 0.7, "along_x_y_and_z_at_300_k_w_per_m_k": [0.742, 0.702, 0.657], "by_temperature_w_per_m_k": {"100 K": 0.382, "150 K": 0.504, "200 K": 0.593, "250 K": 0.656, "300 K": 0.7, "400 K": 0.755, "500 K": 0.785, "600 K": 0.803}}, "dielectric_response": {"method": "Perturbation theory in r²SCAN+rVV10 by our DFT code, on a shifted 2×2×2 mesh, with the ions' part from the harmonic modes at Γ. One soft mode can dominate that part in a cell.", "known_error": "These weren't themselves checked against measurements. In 356 oxide cells both constants were a median 2% above those of a method in VASP, whose static constant erred by about 25% against measured oxides. That one was 1.6 to 1.8 times too high for five of nine films with much La or Zr, and only 0.4 to 0.6 of the four highest measured constants, those of Nb₂O₅, SrTa₂O₆, LaLuO₃ and a bismuth borate.", "electronic_dielectric_constant": 4.27, "static_dielectric_constant": 22.1, "mean_born_charges_e": {"Hf": 4.78, "La": 4.28, "Nb": 5.34, "O": -2.5}}, "notes_on_the_results": {"remarks": ["1 of the 6 melts showed Bragg peaks at first, and ended amorphous only when cooled again, faster."]}, "run_times": ["r²SCAN+rVV10 relaxation, perturbation theory with a field and Allen–Feldman sums in our DFT code (103 atoms): 847 s on 16 vCPUs (AMD EPYC)."]}